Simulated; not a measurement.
{"formula": "MnSeO4", "space_group": "Cmcm", "property": "lattice thermal conductivity", "of": {"temperature_K": 300}, "method": {"name": "the phonons' Boltzmann equation with three-phonon, four-phonon and isotope scattering but none by spins, and wave-like tunnelling between branches, on forces from r²SCAN+U", "program": "The DFT code, phono3py 4.13 and FourPhonon 1.3, with our own scripts for the force constants", "known_error": "In our test of r²SCAN near 300 K on 44 crystals that are bonded in three dimensions, it lay typically 13% above single crystals' measured values and 50% above polycrystals', and one in ten was off by a factor of 2. None of those was a metal or a magnet, or held hydrogen."}, "notes": ["The crystal is taken as perfectly ordered, and any mixing of its elements on one kind of site, as in a solid solution, would usually lower the conductivity, and greatly if their masses differ widely.", "The conductivity is a mean over directions, for the perfect lattice as it is at 0 K, whether or not that survives to this temperature.", "The force constants were fitted to the forces in 118 randomly displaced supercells, with Born charges found by perturbation theory with PBEsol+U, on the crystal as relaxed in that, with a U of 3.9 eV on Mn.", "The forces are those of the antiferromagnetic state that was calculated, at 0 K. Heat that the spins carry is left out, and so is their scattering of phonons. That scattering would lower the lattice's part, above all where the spins are disordered. In our test at 300 K, MnF₂, MnO and MnTe, and NiO and Fe₂O₃ with a U, came out at 0.7 to 1.4 times their measured conductivities, but Cr₂O₃ at 3.4 times.", "The strongest bonds set the cubic forces' share, which says little of a loosely held atom.", "The carriers' medians are weighted by the heat that each mode carries, and that of the free path needn't be the product of the other two. These medians follow whichever modes still carry the heat, so more scattering can raise them.", "Branches are counted from the lowest at each wavevector.", "The phonons' mesh has 630 wavevectors, and a listed mode's share of the heat is that of all its equivalent wavevectors together. The modes nearest Γ also stand for the longer waves that the mesh misses, so their shares, and those of the lowest frequencies, depend on the mesh.", "Tunnelling between branches is in the conductivity, and is left out of the shares of the heat and of the medians.", "An element's sites are numbered in the order in which the structure lists them.", "The heat capacity and the diffusivity too are the vibrations' alone.", "Wavevectors q are in the reciprocal axes of the conventional cell. After ≡ comes the shortest equivalent one.", "The remaining notes are on the crystal's structure and ground state.", "In our tests on oxides of divalent Mn or Ni, the gap in r²SCAN with a U was mostly too narrow, by up to 1.8 eV.", "r²SCAN+U can choose the wrong magnetic order, or give one to a crystal that really has none."], "values": {"conductivity_W_per_m_K": 4.5, "conductivity_by_axis_W_per_m_K": {"a": 5.6, "b": 3.6, "c": 4.2}, "isotopically_pure_conductivity_W_per_m_K": 4.5, "conductivity_in_100_nm_grains_W_per_m_K": 3.4, "conductivity_by_axis_within_one_100_nm_grain_W_per_m_K": {"a": 4.4, "b": 2.5, "c": 3.4}, "frequency_below_which_heat_is_carried_in_100_nm_grains_cm-1": {"50%": 77, "90%": 196}, "percent_of_heat_by_the_lowest_three_branches_in_100_nm_grains": 63, "lattice_thermal_diffusivity_mm2_per_s": 1.9, "isochoric_heat_capacity_MJ_per_m3_K": 2.34, "heat_carriers": {"median_free_path_nm": 18, "median_speed_km_per_s": 2.5, "median_lifetime_ps": 6.5, "percent_of_heat_capacity_that_carries_half_the_heat": 1.7}, "frequency_below_which_heat_is_carried_cm-1": {"50%": 65, "90%": 173}, "percent_of_heat_by_frequency_cm-1": {"0 to 25": 8, "25 to 50": 28, "50 to 75": 21, "75 to 100": 16, "100 to 125": 8, "125 to 150": 5, "150 to 175": 5, "175 to 200": 2, "200 to 225": 2, "225 to 250": 1, "over 250": 4}, "percent_of_heat_by_branch": {"1": 28, "2": 20, "3": 23, "4": 5, "5": 3, "6": 2, "7 to 36": 18}, "modes_that_carry_the_most_heat": [{"branch": 1, "at": "q = (1/9, 0, 1/7)", "equivalent_wavevectors": 4, "frequency_cm-1": 25, "speed_km_per_s": 2.6, "lifetime_ps": 70, "percent_of_heat": 2.7}, {"branch": 3, "at": "q = (0, 1/5, 0)", "equivalent_wavevectors": 2, "frequency_cm-1": 35, "speed_km_per_s": 4.3, "lifetime_ps": 34, "percent_of_heat": 2.7}, {"branch": 3, "at": "q = (1/9, 1/5, 0)", "equivalent_wavevectors": 4, "frequency_cm-1": 53, "speed_km_per_s": 5.4, "lifetime_ps": 12, "percent_of_heat": 2.2}, {"branch": 3, "at": "q = (1/9, 0, 0)", "equivalent_wavevectors": 2, "frequency_cm-1": 42, "speed_km_per_s": 6.1, "lifetime_ps": 18, "percent_of_heat": 2.1}, {"branch": 3, "at": "q = (0, 0, 1/7)", "equivalent_wavevectors": 2, "frequency_cm-1": 30, "speed_km_per_s": 4.1, "lifetime_ps": 36, "percent_of_heat": 2.1}, {"branch": 1, "at": "q = (1/9, 1/5, 0)", "equivalent_wavevectors": 4, "frequency_cm-1": 29, "speed_km_per_s": 2.7, "lifetime_ps": 43, "percent_of_heat": 2.1}, {"branch": 1, "at": "q = (1/9, 1/5, 1/7)", "equivalent_wavevectors": 8, "frequency_cm-1": 31, "speed_km_per_s": 2.6, "lifetime_ps": 23, "percent_of_heat": 1.7}, {"branch": 1, "at": "q = (1/9, 0, 0)", "equivalent_wavevectors": 2, "frequency_cm-1": 17, "speed_km_per_s": 2.5, "lifetime_ps": 81, "percent_of_heat": 1.6}], "heat_capacity_weighted_anharmonic_linewidth_percent_of_frequency": 2.6, "cubic_forces_at_classical_thermal_displacements_percent_of_harmonic": 15, "four_phonon_percent_of_heat_carrying_phonons_scattering": 8, "tunnelling_percent_of_conductivity": 6}, "structure": {"cell": {"a": 5.565, "b": 8.361, "c": 6.816}, "sites": [["Mn", "4a", 0, 0, 0], ["Se", "4c", 0, 0.3539, 0.25], ["O", "8f", 0, 0.2485, 0.0489], ["O", "8g", 0.2436, 0.4706, 0.25]], "relaxed_in": "r²SCAN+U (U = 1.7 eV on Mn)", "starting_structure": "a calculated one from the Materials Project"}, "ground_state": {"method": "r²SCAN+U", "program": "dft", "energy_above_hull_meV_per_atom": 60, "magnetic_order": "antiferromagnetic"}, "notes_on_the_results": {"notes": ["The conductivity would be 9% higher without four-phonon scattering, and unchanged in the relaxation-time approximation.", "Our own correction for the longest sound waves, which phono3py's mesh samples poorly, gives 11% of the conductivity.", "The grains' walls are taken to scatter every phonon. The conductivity in grains includes 0.29 W/(m K) of tunnelling, which was calculated again with the walls' scattering added to the modes' widths. The values by axis within one grain include tunnelling.", "Tunnelling isn't calculated again for the mean values without four-phonon scattering and with one isotope of each element, but is held at 0.29 W/(m K).", "By the fitted force constants, the lowest optical mode at Γ is 105 cm⁻¹, moving the atoms mostly along c, with 54% of its kinetic energy on Se and 46% on O (44% on O1); and the lowest mode of the waves that double the cell, at the zone-boundary point q = (1, 0, 0) ≡ (0, 1, 0), is 62 cm⁻¹, moving the atoms mostly along a, with 50% of its kinetic energy on Mn, 26% on Se and 23% on O (23% on O2). A mode can be low because its atoms are heavy, so these shares needn't show which atom is held most loosely.", "A separate calculation of its harmonic spectrum, by frozen waves, found no imaginary mode at its own wavevectors."]}, "run_times": {"this_property": ["Drawing of randomly displaced supercells: 2 s on 4 vCPUs (AMD EPYC).", "r²SCAN+U single point, 120 runs (spin-polarised): from 8 s (60 atoms, 4 k-points) to 30 s (60 atoms, 2×2×2 k-mesh) on 16 vCPUs, summing to 27 min.", "r²SCAN+U single point, 2 runs (36 atoms, 6 k-points, spin-polarised): 22 s each on 4 vCPUs (AMD EPYC).", "PBEsol+U single point, 2 runs (12 atoms, spin-polarised): 8 s (60 k-points) and 22 s (240 k-points) on 4 vCPUs (AMD EPYC).", "PBEsol+U relaxation (12 atoms, 60 k-points, spin-polarised, 6 steps): 13 s on 4 vCPUs (AMD EPYC).", "PBEsol+U single point with band energies, 2 runs (12 atoms, 240 k-points, spin-polarised): 10 s (bands at 31 k-points) and 15 s (bands at 117 k-points) on 16 vCPUs (AMD EPYC).", "PBEsol+U DFPT permittivity and Born charges with their ground state (12 atoms, 96 k-points, further k-points of its own for the field's response, spin-polarised): 34 s on 16 vCPUs (AMD EPYC).", "phono3py and FourPhonon, phonon Boltzmann transport with three-phonon scattering and randomly sampled four-phonon processes, after a fit of force constants to given forces (12 atoms, 630 three-phonon q-points): 3.3 min on 16 vCPUs (Intel Xeon).", "Together these used 8.6 vCPU-hours."]}}